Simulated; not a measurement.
{"formula": "Cr3Ga", "space_group": "Pm-3n", "property": "relaxed structure and ground state", "method": {"name": "rVV10", "program": "VASP 6.6.1", "in_general": "The crystal is relaxed with density functional theory in VASP, a plane-wave PAW code, using rVV10, a nonlocal van der Waals functional, with spin. DFT starts from a learned potential's guess (PET-MAD or PET-OMat) where that lies near the starting structure, and from the starting structure too where the guess goes far. A few collinear magnetic orders are tried wherever a moment survives, and the relaxation keeps the starting symmetry unless such an order lowers it. All this is at 0 K, for perfectly ordered crystals, without zero-point energy, spin–orbit coupling or a Hubbard U. VASP gives the energies, forces and stresses, and our own optimiser moves the atoms and the cell, with the stress corrected for the finite cutoff."}, "structure": {"cell": {"a": 4.612}, "sites": [["Cr", "6c", 0.25, 0, 0.5], ["Ga", "2a", 0, 0, 0]], "relaxed_in": "rVV10", "starting_structure": "a measured one from the Crystallography Open Database", "before_relaxation": {"space_group": "Pm-3n", "cell": {"a": 4.652}, "sites": [["Cr", "6c", 0.25, 0, 0.5], ["Ga", "2a", 0, 0, 0]]}}, "values": {"volume_Å3_per_atom": 12.26, "density_g_per_cm3": 7.64, "formation_energy_eV_per_atom": -0.004, "band_gap_eV": 0.0, "magnetic_order": "none"}, "measured": ["Measured at an unlisted temperature: a = 4.652 Å (Girgis, Journal of the Less-Common Metals 65, 1, 1979; COD 1524415). The relaxed volume is 2.6% smaller."], "notes_on_the_results": {"notes": ["Relaxed Cr₃Ga: space group Pm-3n, 8 atoms in the primitive cell, 12.26 Å³ per atom, 7.64 g/cm³", "Neighbours: Cr has 10 Cr (2 at 2.31 and 8 at 2.82 Å) and 4 Ga at 2.58 Å. Ga has 12 Cr at 2.58 Å [icosahedron]. The shortest Ga–Ga distance is 3.99 Å.", "Formation energy: −0.004 eV per atom, from antiferromagnetic bcc Cr (space group Im-3m) and α-Ga (space group Cmce).", "Magnetism: no moments. No lower state came from starting with parallel or opposed spins.", "Band gap (rVV10): none, so it is a metal. The density of states at the Fermi level, averaged over about 0.1 eV, is 0.72 per eV per atom."]}, "run_times": {"this_calculation": ["VASP, rVV10 single point, 10 runs (8 atoms): from 49 s (256 k-points, light settings) to 3.8 min (256 k-points, spin-polarised, light settings) on 16 vCPUs, summing to 17 min.", "VASP, rVV10 single point, 7 runs (16 atoms, 128 k-points, spin-polarised, light settings): 5.0 to 9.6 min each on 32 vCPUs, summing to 49 min.", "The learned potential PET-OMat, finite-difference Hessian to precondition DFT's relaxation, 3 runs: from 7 s (8 atoms) to 8 s (16 atoms) on 4 vCPUs (Intel Xeon), summing to 22 s.", "VASP, rVV10 relaxation (8 atoms, 256 k-points, 3 steps): 1.8 min on 16 vCPUs (AMD EPYC).", "VASP, rVV10 relaxation, 2 runs (16 atoms, 90 k-points, spin-polarised, 7 steps): 18 to 25 min each on 32 vCPUs.", "VASP, rVV10 single point with band energies (8 atoms, 500 k-points, bands at 55 k-points): 88 s on 16 vCPUs (AMD EPYC).", "Together these used 54 vCPU-hours."]}}